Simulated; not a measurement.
{"formula": "Ba2MgAs2", "space_group": "Cmc2_1", "property": "point defect", "of": {"defect": "Mg on Ba's site", "site": ["Ba", "4a", 0, 0.0422, 0]}, "method": {"name": "r²SCAN+rVV10 supercell at one k-point, searched from several starting structures in PBEsol, corrected for its size, and set against HSE06's band edges", "program": "VASP 6.6.1, with our DFT code for the band edges and the permittivity, and pydefect 0.10.1 for the correction"}, "notes": ["Charges from +2 to −2 were calculated, in a supercell of 50 atoms whose images lie 12.1 Å apart. There, at one mean-value k-point, away from Γ, VASP relaxed 17 defect structures with PBEsol, and then, with r²SCAN+rVV10, the best at each charge that the defect held. A relaxation stops, often at its first step in the second functional, once it is predicted to gain under 4 meV more in the first or 8 meV in the second, and that gain is counted. One that runs out of steps may have up to 50 meV left. The size correction (after Kumagai and Oba) uses a static permittivity of 15.2 to 15.7 by axis. Of two sites it is on the one that is lowest at a charge of 0, by 0.78 eV in PBEsol. Its other charges were started only there, and on another site its levels may differ.", "An electron that might trap itself beside it wasn't sought. Only the nearest neighbours are listed, so longer bonds may be left out.", "The remaining notes are on the crystal's structure and ground state.", "The gap in r²SCAN+rVV10 is typically 20 to 30% too narrow, by our tests."], "caution": "Some of these results are doubtful; see the notes after them.", "structure": {"cell": {"a": 4.58, "b": 17.3, "c": 8.138}, "sites": [["Ba", "4a", 0, 0.0422, 0], ["Ba", "4a", 0, 0.2037, 0.3275], ["Mg", "4a", 0, 0.4072, 0.1411], ["As", "4a", 0, 0.168, 0.7135], ["As", "4a", 0, 0.4437, 0.8031]], "relaxed_in": "r²SCAN+rVV10", "starting_structure": "a calculated one from the Open Quantum Materials Database"}, "values": {"host_band_gap_eV": 1.46, "stable_charges": [0], "transition_levels": [], "formation_energy_with_fermi_level_at_valence_band_top_eV": {"+2": 1.78, "0": 0.93}, "formation_energy_with_fermi_level_in_mid_gap_eV": 0.93, "growth_for_these_energies": {"favours_the_defect": "most", "chemical_potentials_from_elements_at_0_K_eV": {"Mg": 0.0, "Ba": -0.59}, "in_equilibrium_with": ["solid BaMg₂As₂ from the Materials Project"]}, "opposite_growth": {"chemical_potentials_from_elements_at_0_K_eV": {"Mg": -0.03, "Ba": -0.43}, "in_equilibrium_with": ["solid Ba₃As₂ (structure by analogy)"], "adds_to_formation_energy_eV": 0.19}}, "ground_state": {"method": "r²SCAN+rVV10", "program": "our DFT code", "energy_above_hull_meV_per_atom": 0, "magnetic_order": "none"}, "notes_on_the_results": {"notes": ["Aligned by the mean electrostatic potential, HSE06's valence-band top lies 0.23 eV below r²SCAN+rVV10's, and its conduction-band bottom 0.12 eV above r²SCAN+rVV10's, whose gap is 1.11 eV with the supercell's settings. Unless it is said below, a deep level stays put while those edges move, so its depth changes by that edge's shift.", "The defect is neutral at every Fermi level, with no level in the gap. No positive state was found to be stable in the gap (though the crossing (+2/0) lies only 0.43 eV inside the valence band).", "At a charge of 0, it has 3 As at 2.67 to 2.70 Å and 4 Mg at 3.35 to 3.46 Å, where Ba had 5 As at 3.19 to 3.37 Å, 4 Mg at 3.47 to 3.81 Å and 1 Ba at 3.86 Å (of which 1 Ba is now 4.24 Å away and 2 As are now 3.92 to 3.94 Å away), and lies 0.8 Å off the site.", "Another form of this crystal is 2 meV per atom lower, so this one may be unstable to a distortion that this supercell can't hold."], "on_the_method": {"known_error": "This sort of defect wasn't checked systematically, but donors' levels deeper than 0.1 eV were 0.4 eV from measured ones on average, and anion vacancies' 0.6 eV; formation energies were 0.5 eV off for Schottky and Frenkel pairs, nearly all in halides, and a like calculation of neutral oxygen vacancies was 0.8 eV off."}}, "run_times": {"this_property": ["Our DFT code, r²SCAN single point, 2 runs (10 atoms): 12 s (36 k-points) and 25 s (144 k-points) on 4 vCPUs (AMD EPYC).", "Our DFT code, r²SCAN single point with band energies, 2 runs (10 atoms, 36 k-points): 18 s (bands at 17 k-points) and 36 s (bands at 62 k-points) on 4 vCPUs (AMD EPYC).", "Our DFT code, HSE06 single point with band energies (10 atoms, 48 k-points, bands at 2 k-points): 2.8 min on 16 vCPUs (AMD EPYC).", "Our DFT code, r²SCAN single point with band energies (10 atoms, 80 k-points, bands at 4 k-points): 18 s on 4 vCPUs (AMD EPYC).", "Our DFT code, r²SCAN DFPT Γ-point phonons, permittivity and Born charges with their ground state (10 atoms, 80 k-points, further k-points of its own for the field's response): 79 s on 16 vCPUs (AMD EPYC).", "pydefect, finite-size charge corrections, 16 runs: 2 to 4 s each on 4 vCPUs, summing to 36 s.", "Its runs, timed or not, include those on the perfect crystal, and any on an element, but not those behind its hull of competing phases."]}}